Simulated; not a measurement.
{"formula": "K2Te2", "space_group": "P-62m", "property": "dielectric response", "method": {"name": "r²SCAN perturbation theory for the field, and r²SCAN+rVV10 finite displacements for the vibrations, at 0 K", "program": "dft", "known_error": "In our tests against measurements, in r²SCAN, electronic permittivities of main-group and closed-shell compounds were typically 4% too high (65 crystals), and static ones under 20 were 4% off (85, mostly measured at room temperature)."}, "notes": ["In our tests on crystals that have gaps under 1.5 eV and no Pb or Bi, the electronic permittivity was up to 40% off.", "The indices and the reflectance, at normal incidence, hold well below the gap and above the vibrations, and the polarisability is by Clausius and Mossotti's relation. A single permittivity is a mean over directions, and the single index and the reflectance follow from the mean electronic permittivity. The principal indices are listed lowest first, and the birefringence is their spread.", "Tensors have x along a and y in the plane of a and b, and a Born tensor is that of the atom at its site's listed position, with a row for each direction of the field. An element's sites are numbered in the structure's order.", "The listed frequencies are harmonic, at Γ and transverse, with each degenerate set given once. Stability away from Γ wasn't calculated.", "The static permittivity is for a cell that keeps its shape, so it leaves out any part from a piezoelectric strain.", "The values leave out spin–orbit coupling.", "The remaining notes are on the crystal's structure and ground state.", "A real form can lie above another if it is made at high pressure or temperature. DFT can also misrank two forms, as r²SCAN puts rutile above anatase, and hcp Co above bcc.", "With spin–orbit coupling a gap in r²SCAN+rVV10 is usually too narrow, so it needn't be nearer the real one than the gap without."], "caution": "Some of these results are doubtful; see the notes after them.", "structure": {"cell": {"a": 9.464, "c": 6.473}, "sites": [["K", "3f", 0.3198, 0, 0], ["K", "3g", 0.6536, 0, 0.5], ["Te", "2e", 0, 0, 0.284], ["Te", "4h", "1/3", "2/3", 0.2172]], "relaxed_in": "r²SCAN+rVV10", "starting_structure": "a calculated one from the Materials Project"}, "values": {"static_permittivity": 6.25, "electronic_permittivity": 4.37, "ionic_permittivity": 1.88, "refractive_index": 2.09, "principal_refractive_indices": [1.778, 1.778, 2.603], "birefringence": 0.825, "reflectance_below_the_gap": 0.124, "electronic_polarisability_Å3_per_formula_unit": 21.1, "static_permittivity_tensor": [[4.76, 0, 0], [0, 4.76, 0], [0, 0, 9.23]], "electronic_permittivity_tensor": [[3.16, 0, 0], [0, 3.16, 0], [0, 0, 6.78]], "born_charges_e": [{"site": "K1", "mean": 1.01, "tensor": [[1.09, 0, 0], [0, 1.08, 0], [0, 0, 0.85]]}, {"site": "K2", "mean": 1.1, "tensor": [[1.1, 0, 0], [0, 1.1, 0], [0, 0, 1.11]]}, {"site": "Te1", "mean": -1.05, "tensor": [[-1.09, 0, 0], [0, -1.09, 0], [0, 0, -0.97]]}, {"site": "Te2", "mean": -1.06, "tensor": [[-1.09, 0, 0], [0, -1.09, 0], [0, 0, -0.98]]}], "infrared_active_frequencies_cm-1": [42, 53, 57, 88, 110, 112, 116, 125, 128], "permittivity_that_each_adds": [0.0, 0.0, 0.0, 0.82, 0.25, 0.0, 0.09, 0.55, 0.18], "other_optical_frequencies_cm-1": [30, 35, 39, 41, 93, 99, 100, 101, 135, 136, 167, 169, 176], "highest_polar_longitudinal_frequency_cm-1": 150}, "ground_state": {"method": "r²SCAN+rVV10", "program": "dft", "energy_above_hull_meV_per_atom": 22, "magnetic_order": "none"}, "notes_on_the_results": {"notes": ["The least direct gap is only 1.19 eV in r²SCAN+rVV10, whose gaps are usually too narrow, so the electronic permittivity and the figures that grow with it may be too large. In our tests r²SCAN's ε∞ was 7% above measurement in GaAs, but 29% in Cu₂O, whose band edge has d states.", "Of the 1.88 that the ions add to the mean permittivity, 0.82 comes from the vibration at 88 cm⁻¹ (kinetic energy 77% K and 23% Te), 0.55 from that at 125 cm⁻¹ (84% K and 16% Te) and 0.25 from that at 110 cm⁻¹ (93% K). The polar vibrations' mean frequency, weighted by what each adds and taken over inverse squares, is 103 cm⁻¹.", "The lowest optical vibration's kinetic energy is 88% Te and 12% K, and the highest one's 95% Te.", "The remaining notes are on the crystal's structure and ground state.", "The crystal lies 22 meV per atom above another structure of this formula, one built by analogy with a form of RbTe, in space group Pbam.", "In r²SCAN+rVV10, a gap as narrow as this crystal's is often half the real one, or less."]}, "run_times": {"this_property": ["r²SCAN+rVV10 finite-difference Γ-point phonons with their ground state (12 atoms, 80 k-points): 82 s on 16 vCPUs (Intel Xeon).", "r²SCAN DFPT permittivity and Born charges with their ground state (12 atoms, 80 k-points, 324-point k-mesh for the density and further k-points of its own for the field's response): 4.2 min on 16 vCPUs (Intel Xeon).", "Together these used 88 vCPU-minutes."]}}